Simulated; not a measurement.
{"formula": "LaMnGaO5", "space_group": "Pbam", "property": "effective masses", "method": {"name": "r²SCAN+U without spin–orbit coupling or phonons, as the bare bands' conductivity masses, averaged over each edge's carriers at 300 K", "program": "The DFT code and BoltzTraP2 26.3.1"}, "notes": ["A carrier's mass is the harmonic mean over directions.", "The distance to the next band is the least at one k-point, among the states within 0.1 eV of the edge.", "The moments are held in their order, which a real crystal may have lost at 300 K. Another order, even of nearly the same energy, can halve or double a heavy mass.", "These masses can depend strongly on the U, and with the same U two codes differed by a quarter in one of our tests. Real carriers in such a crystal may hop as small polarons, which are left out.", "The remaining notes are on the crystal's structure and ground state.", "In our tests on oxides, the gap in r²SCAN with a U missed measured ones by 0.5 eV on average, and was about as often too wide as too narrow.", "r²SCAN+U can choose the wrong magnetic order, or give one to a crystal that really has none."], "caution": "Some of these results are doubtful; see the notes after them.", "structure": {"cell": {"a": 7.64, "b": 8.685, "c": 5.731}, "sites": [["La", "4g", 0.1416, 0.3288, 0], ["Mn", "4e", 0, 0, 0.2572], ["Ga", "4h", 0.1092, 0.6426, 0.5], ["O", "4f", 0, 0.5, 0.2805], ["O", "4g", 0.1503, 0.0504, 0], ["O", "4h", 0.1551, 0.065, 0.5], ["O", "8i", 0.0955, 0.7957, 0.2545]], "relaxed_in": "r²SCAN+U (U = 1.7 eV on Mn)", "starting_structure": "a guess, made by putting other elements into another crystal's structure, and relaxing or resizing it with learned potentials"}, "values": {"electron_mass_mₑ": 3.7, "electron_masses_by_direction_mₑ": {"along b": 2.6, "along c": 4.7, "along a": 4.8}, "electron_density_of_states_mass_mₑ": 4.5, "effective_density_of_conduction_states_at_300_K_per_cm3": 2.4e+20, "distance_to_the_next_conduction_band_of_its_spin_eV": 0.0, "hole_mass_mₑ": 3.0, "hole_masses_by_direction_mₑ": {"along b": 1.7, "along c": 3.3, "along a": 9.6}, "hole_density_of_states_mass_mₑ": 4.7, "effective_density_of_valence_states_at_300_K_per_cm3": 2.6e+20, "distance_to_the_next_valence_band_of_its_spin_eV": 0.0}, "ground_state": {"method": "r²SCAN+U", "program": "dft", "energy_above_hull_meV_per_atom": 0, "magnetic_order": "antiferromagnetic"}, "notes_on_the_results": {"notes": ["The magnetic cell is twice as large as the crystal's primitive cell. That folds the bands, so the next band can be the same one, brought from another wavevector."], "on_the_method": {"known_error": "We have no test on magnets or on bands as narrow as its electrons' and holes', whose masses depend strongly on the functional and the U, and whose real carriers often hop as small polarons."}}, "run_times": {"this_property": ["r²SCAN+U single point with band energies, 10 runs (64 atoms, 64 k-points, spin-polarised): from 96 s (bands at 2 k-points) to 6.9 min (bands at 160 k-points) on 16 vCPUs (AMD EPYC), summing to 39 min.", "BoltzTraP2, band interpolation and Boltzmann transport (64 atoms, 46 bands, 369 irreducible k-points): 13 s on 4 vCPUs (AMD EPYC).", "Together these used 10 vCPU-hours."]}}